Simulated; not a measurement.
{"formula": "Ba2YTiO6", "space_group": "Fm-3m", "property": "plasma frequency and Fermi velocity", "method": {"name": "r²SCAN", "program": "The DFT code and BoltzTraP2 26.3.1", "known_error": "In our tests on 28 metals, its plasma frequencies missed the measured ones by 13% in the median and were mostly too high, most of all in the magnets Fe and FeSn, at 1.7 and 2.6 times the measured."}, "notes": ["BoltzTraP2 interpolated the bands from 328 irreducible k-points. The sums over the Fermi surface are at 300 K, without spin–orbit coupling. The plasma frequency is Drude's, unscreened. All electrons are taken to have one mean free path λ, which isn't calculated. Correlations that make electrons heavier are left out.", "These are the figures of the magnetic order that is given, and can change much with that order.", "The remaining notes are on the crystal's structure and ground state.", "r²SCAN can give a metal moments that are too large, or that the real one lacks, and can choose the wrong order."], "caution": "The crystal's structure or ground state is in some doubt; see the notes after the results.", "structure": {"cell": {"a": 8.39}, "sites": [["Ba", "8c", 0.25, 0.25, 0.25], ["Y", "4a", 0, 0, 0], ["Ti", "4b", 0.5, 0.5, 0.5], ["O", "24e", 0.2659, 0, 0]], "relaxed_in": "r²SCAN", "starting_structure": "a calculated one from the Alexandria database"}, "values": {"plasma_frequency_eV": 1.86, "rms_fermi_velocity_1e5_m_per_s": 2.12, "resistivity_times_mean_free_path_1e-16_ohm_m2": 31.1, "spin_polarisation_of_current_percent": -100}, "ground_state": {"method": "r²SCAN", "program": "dft", "energy_above_hull_meV_per_atom": 74, "magnetic_order": "ferromagnetic"}, "notes_on_the_results": {"notes": ["The mean plasma frequency is 0.02 eV for the majority spin and 1.86 eV for the minority spin, which add in squares. In these sums the two spins have 0.00 and 0.44 states per eV and atom. With one relaxation time, the current's spin polarisation is 100%, in favour of the minority spin.", "The remaining notes are on the crystal's structure and ground state.", "The crystal's carriers and moments are those of holes in its anions' p bands. A functional without exact exchange spreads such holes too far, and so can a hybrid on the same symmetric structure. A real crystal would probably trap them, on single anions or in bonds between two, and not be a magnetic metal."]}, "run_times": {"this_property": ["r²SCAN single point with band energies, 7 runs (10 atoms, 9×9×9 k-mesh, spin-polarised): from 8 s (bands at 29 k-points) to 25 s (bands at 320 k-points) on 16 vCPUs, summing to 1.9 min.", "BoltzTraP2, band interpolation and Boltzmann transport, 4 runs (10 atoms, 12 bands): from 5 s (56 irreducible k-points) to 7 s (29 irreducible k-points) on 4 vCPUs (Intel Xeon), summing to 23 s.", "Together these used 32 vCPU-minutes."]}}